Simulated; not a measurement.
{"fragment": "Ru(CH3C(O)CC(CH3)O)(acac)", "formula": "RuC10H13O4", "abbreviations": {"acac": "acetylacetonate, C5H7O2"}, "face": "CsCl-type RuSi(110)", "about": "Part of a network of reactions for the thermal atomic layer deposition of RuSi on itself. The slab was cut from the crystal at rev-vdW-DF2's lattice (a = 2.931 Å), and is 6.3 Å thick, with its lowest 50% of atoms held and Ru and Si outermost. In rev-vdW-DF2 it had the lowest surface energy of 8 endings of 5 low-index faces that aren't polar, each in its smallest cell, at chemical potentials midway between those of the film's equilibria with its two neighbouring solids. In rev-vdW-DF2's tests of this slab with Cl, CO and an adatom, a finer k-mesh than the energies' moved an energy of adsorption by up to 0.03 eV (1.5%), a wider cell (where the site was the same) by 0.02 eV (1.1%), and more held layers by 0.04 eV (2.2%), where the percentages are of those energies' mean size. The film is taken to be this form of the crystal, though it may grow in another, or be amorphous.", "method": "Plane-wave PAW DFT. rev-vdW-DF2 made the structures and vibrations, from starts that learned potentials proposed, and r²SCAN+rVV10, optB88-vdW and RPBE are single points on those structures. optB88-vdW is close kin to rev-vdW-DF2, so their agreement shows little, and RPBE has no dispersion, so it binds large fragments too weakly. A star marks what is adsorbed. Each fragment is alone in its cell on a clean face, where a film that grows is crowded and rough. Energies are electronic, with no zero-point energy unless they say so. The slab is Ru56Si56, with its lowest 56 atoms held, in a cell of 1.70 nm² by 25 Å, with a dipole correction. Its k-mesh is 2×2 shifted for structures and 3×3 for energies, which are extrapolated from a Gaussian smearing of 0.2 eV. Each energy had a search for lower electronic states. rev-vdW-DF2's also tested for a magnet, and the other methods have spin only where it found one. Free molecules and solids were relaxed in rev-vdW-DF2 too, in cells and meshes of their own, and each method has one cutoff for them and the slab. Atoms count as bonded within 1.22 times the sum of their covalent radii plus 0.1 Å, and hollows of different stacking aren't told apart. Wavenumbers are with the slab held still, so by the reduced mass the stretch of a bond to one of its atoms is too low, by up to about half where that atom is much the lighter.", "search": "The learned potential PET-MAD relaxed 112 starts, which were made by docking it at random sites. It then tried 96 changes to the lowest. Another learned potential relaxed 144 more starts. DFT relaxed 4 of the proposed structures.", "known_errors": ["Against 9 binding energies of H, O and small molecules on Ru, Rh and Ir, derived from measurements, the mean absolute error was 0.33 eV (29% of the mean size) in rev-vdW-DF2, 0.49 (43%) in r²SCAN+rVV10, 0.33 (29%) in optB88-vdW and 0.29 (25%) in RPBE. In rev-vdW-DF2, all of them were too strong. RPBE's error is mostly that of NH₃ and two alkanes, which it binds too weakly or not at all. In rev-vdW-DF2, 7 differences between them of over 0.2 eV (0.61 on average) were 25% off, and 100% had the right sign. So rev-vdW-DF2 missed our pass mark (0.2 eV and 25%, with differences under 50% off and 85% right in sign). Trends between faces are barely tested. No measured case had a halogen, a precursor or a large ligand, or was on Mo or a compound.", "In all 26 whole reactions that were checked against tabulated enthalpies (of metal halides, carbonyls and RuO₄), all four methods put the way from the gaseous precursor to the film too far uphill, by a mean 1.6 to 1.9 eV a molecule (47% to 57% of the mean size). Their spread doesn't show this error, and how it's shared among the steps is unknown.", "A random 75 early fragments were searched again, about three times as hard and from another seed. In rev-vdW-DF2 that found a state over 0.1 eV lower (3% of a mean formation energy) in 6 of them, by at most 0.8 eV. The larger ones among them had had about 50 to 65 starts on PET-MAD, where later ones have 112."], "first_starts_that_became_something_else_on_PET-MAD": {"RuH(CH3C(O)CC(CH3)O)2*": 1}, "formation_energy_eV": {"reaction": "Ru(solid) + 10 CH4(g) + 4 H2O(g) → Ru(CH3C(O)CC(CH3)O)(acac)* + 17.5 H2(g)", "rev-vdW-DF2": 10.22, "r²SCAN+rVV10": 11.43, "optB88-vdW": 9.8, "RPBE": 14.84, "range": "5.04 eV, 44% of their mean size (1.63 eV without RPBE)", "signs": "agree"}, "in_rev-vdW-DF2": {"bonded": "Ru to 2 Ru and 2 Si; C to 1 Ru (×3); O to 1 Si (×2)", "bonds_to_the_slab_Å": {"Ru1–Si(s)": [2.37, 2.65], "Ru1–Ru(s)": [2.88, 3.03], "C8–Ru(s)": [2.41], "O21–Si(s)": [1.75], "C22–Ru(s)": [2.15], "C23–Ru(s)": [2.19], "O28–Si(s)": [1.77]}, "own_bonds_Å": {"C2–C6": 1.5, "Ru1–O7": 2.06, "C6–O7": 1.27, "C6–C8": 1.44, "C8–C10": 1.45, "C10–C11": 1.5, "Ru1–O15": 2.09, "C10–O15": 1.27, "C16–C20": 1.49, "C20–O21": 1.36, "Ru1–C22": 2.04, "C20–C22": 1.41, "C22–C23": 1.5, "C23–C24": 1.51, "Ru1–O28": 2.11, "C23–O28": 1.51}, "bader_charge_e": -1.88, "bader_charges_e": {"Ru1": 0.55, "C2": 0.0, "C6": 0.77, "O7": -1.1, "C8": -0.14, "C10": 0.79, "C11": 0.0, "O15": -1.11, "C16": 0.02, "C20": 0.49, "O21": -1.3, "C22": -0.28, "C23": 0.18, "C24": 0.04, "O28": -1.17}, "work_function_eV": {"clean": 5.13, "with_it": 4.25}, "d_band_centre_of_the_bonded_atoms_when_clean_eV": -1.32, "largest_move_of_a_slab_atom_Å": 0.58, "poses_and_their_eV_above_it_on_the_structures_mesh": [["Ru to 1 Ru and 2 Si; C to 1 Ru (×3); O to 1 Si (×2)", 0.0], ["Ru to 2 Ru and 2 Si; C to 1 Ru (×3); O to 1 Si (×2)", 0.0], ["Ru to 2 Ru and 2 Si; C to 1 Ru (×2); O to 1 Ru", 0.1], ["Ru to 2 Ru and 2 Si; C to 1 Ru (×2); O to 1 Ru (×2); C to 1 Ru and 1 Si", 0.18]], "structure_Å": "Ru1 0.00 0.00 1.97; C2 3.44 2.30 3.31; H3 2.97 3.27 3.09; H4 3.49 2.18 4.41; H5 4.46 2.29 2.92; C6 2.61 1.18 2.74; O7 1.36 1.37 2.70; C8 3.27 -0.05 2.38; H9 4.34 -0.06 2.60; C10 2.59 -1.28 2.75; C11 3.39 -2.43 3.29; H12 2.92 -3.38 3.03; H13 4.43 -2.41 2.92; H14 3.41 -2.34 4.39; O15 1.33 -1.43 2.73; C16 -1.40 3.26 3.11; H17 -1.57 4.29 2.77; H18 -1.75 3.20 4.16; H19 -0.33 3.02 3.08; C20 -2.20 2.28 2.31; O21 -3.52 2.60 2.20; C22 -1.79 0.97 1.98; C23 -2.73 -0.19 1.89; C24 -3.56 -0.51 3.11; H25 -4.30 0.28 3.28; H26 -4.10 -1.46 2.98; H27 -2.92 -0.59 4.01; O28 -1.68 -1.26 1.73; Si(s) 1.01 0.72 -0.05; Si(s) -1.34 -1.13 -0.01; Ru(s) -1.34 1.57 -0.03; Ru(s) 1.03 -1.89 -0.16; Ru(s) 3.40 -0.15 -0.02; Si(s) -3.99 2.41 0.53; Ru(s) -3.74 -0.05 -0.04"}, "run_times": ["a search for a fragment's poses with the learned potential PET-MAD (140 atoms): 1,536 s on 16 vCPUs (AMD EPYC).", "relaxations with a learned potential, and not DFT (140 atoms): 44 s on one shared H100.", "rev-vdW-DF2 relaxation of a slab, 5 runs (112 to 140 atoms): 51 to 1,940 s each on 16 vCPUs (AMD EPYC, Intel Xeon).", "rev-vdW-DF2 single point on a slab, with a search for lower electronic states, 4 runs (112 to 140 atoms): 32 to 541 s each on 16 vCPUs (AMD EPYC).", "r²SCAN+rVV10 single point on a slab, with a search for lower electronic states, 2 runs (112 to 140 atoms): 232 to 1,447 s each on 16 vCPUs (AMD EPYC, Intel Xeon).", "optB88-vdW single point on a slab, with a search for lower electronic states, 2 runs (112 to 140 atoms): 64 to 80 s each on 16 vCPUs (AMD EPYC).", "RPBE single point on a slab, with a search for lower electronic states, 2 runs (112 to 140 atoms): 51 to 352 s each on 16 vCPUs (AMD EPYC, Intel Xeon).", "rev-vdW-DF2 force constants of an adsorbate by finite differences in the DFT code, 5 runs (140 atoms): 1,078 to 4,981 s each on 16 vCPUs (AMD EPYC, Intel Xeon)."]}